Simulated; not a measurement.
{"material": "TiB₂ on GaN(0001)", "family": "contacts to nitride semiconductors", "design": {"semiconductor": "GaN", "face": "(0001)", "contact": "TiB2"}, "name": "TiB₂ on GaN(0001)", "semiconductor": "GaN", "semiconductor_face": "(0001)", "contact": "TiB2", "contact_structure": "AlB₂ type", "contact_space_group": "P6/mmm", "spin": "none, so any magnetic order is left out", "terminating_element": null, "segregated_element": null, "method": "Periodic cells of alternating semiconductor and contact, each with two interfaces and its own orientation of the contact, which takes the strain. The learned potential PET-MAD chose each cell's endings and arrangement. Our DFT code then relaxed all but the semiconductor's middle in r²SCAN (PAW, 480 eV). A barrier joins r²SCAN's Fermi level to the bulk's HSE06 band edges through the electrostatic potential in that middle, with spin–orbit coupling in the valence edge. It is the named face's, and the interface energy is the mean of that face's and the opposite one's. The interface energy is against the bulk semiconductor and the strained contact, whose strain energy is the learned potential's, at the chemical potentials given, which are in the middle of any range that is left free, and against the pure element for any added atoms. That with no reservoir has each cell at the potentials that favour it least, of those that the two crystals allow. A relaxation has settled once its forces are under 0.12 eV/Å and the next step promises under 0.03 eV, or once they are under 0.35 eV/Å and two steps have gained under 0.03 eV.", "check_against_measurements": {"summary": "This method failed its comparison with measurements on such contacts. Against published electron barriers of 13 contacts on GaN and AlN, it was 1.16 eV off (root mean square), though studies of n-type and p-type layers differ by more than that among themselves. Within one study, the difference between two contacts was 1.00 eV off, which is worse than the 0.42 eV of predicting none. AlGaN₂, BN, most compounds and interface energies are unchecked. That comparison came before the search was made to favour stoichiometric faces, and a rerun of most of its cases was still worse than predicting none. The calculated gaps of GaN and AlN are 3.15 and 5.61 eV, against a measured 3.43 (Liu et al., MRS Proceedings) and 6.02 (Physical Review B 82, 075208, 2010). So these values are this method's, and aren't known to be a real contact's.", "properties": {}}, "notes": ["with one cell, the barrier is that of the arrangement found, and another search could give a different one", "on this polar face the barrier is rough, as the potential's slope in the semiconductor's middle is followed in a straight line to the face", "every interface is clean and at 0 K; the search lets the outer 3 to 4 Å of each crystal mix, which for a reactive metal can take up most or all of the contact, as that may be only 11 Å thick", "the search is short and can miss the lowest arrangement, and the barriers have no image lowering or band bending", "the k-mesh is shifted to leave out the zone's centre, so states at a band's very edge aren't sampled; a negative barrier means that the Fermi level lies in the band, and its size is rough", "VASP supplied the band edges' small steps from the k-mesh to the true extrema, and the spin–orbit shift", "in choosing the cells, any more or less N than a stoichiometric face has was priced at whichever end of the semiconductor's range of chemical potentials favours it least", "the search could add or remove outer atoms, so the element that meets the contact needn't be the one that usually ends this face"], "caution": "Some of these results are doubtful; see the notes after them.", "electron_barrier_eV": -0.87, "hole_barrier_eV": 4.02, "hse06_band_gap_eV": 3.15, "interface_energy_J_per_m2": 1.5, "interface_energy_with_no_reservoir_J_per_m2": 4.14, "values_are": "means over the cells", "cells_without_a_result": 0, "barrier_standard_error_eV": 0.27, "barrier_standard_error_is": "from the 0.27 eV by which such a contact's cells usually scatter", "chemical_potentials_against_the_elements_eV": {"Ga": -0.65, "N": -0.65, "Ti": -1.68, "B": -0.84}, "cells": [{"contact_face": "(0001)", "contact_strains_percent": [5.4, 5.4], "area_angstrom2": 26.4, "formula": "B24Ga24N27Ti16", "electron_barrier_eV": -0.87, "hole_barrier_eV": 4.02, "interface_energy_J_per_m2": 1.5, "rough_electron_barrier_at_the_opposite_face_eV": 0.49, "k_mesh": [6, 6, 1], "largest_force_eV_per_angstrom": 0.106, "relaxation_settled": true, "thickest_mixed_layer_angstrom": 0.6, "contact_atoms": 40, "contact_atoms_over_3.6_angstrom_from_the_semiconductors": 27, "structure_from_the_learned_potential": {"lattice_angstrom": [[0.0, 5.523, 0.0], [-4.783, -2.761, 0.0], [1.584, -0.921, 36.723]], "species": ["Ti", "Ti", "Ti", "B", "B", "B", "B", "B", "B", "Ti", "Ti", "Ti", "N", "N", "N", "Ga", "Ga", "Ga", "N", "N", "N", "Ga", "Ga", "Ga", "N", "N", "N", "Ga", "Ga", "Ga", "N", "N", "N", "Ga", "Ga", "Ga", "N", "N", "N", "Ga", "Ga", "Ga", "N", "N", "N", "Ga", "Ga", "Ga", "N", "N", "N", "Ga", "Ga", "Ga", "Ga", "N", "N", "N", "Ga", "Ga", "Ti", "N", "N", "N", "Ti", "Ti", "Ti", "B", "B", "B", "B", "B", "B", "Ti", "Ti", "Ti", "B", "B", "B", "B", "B", "B", "Ti", "Ti", "Ti", "B", "B", "B", "B", "B", "B"], "cartesian_positions_angstrom": [[-3.171, -0.005, -15.78], [-4.766, -2.766, -15.78], [-1.577, 2.756, -15.78], [-4.765, -0.925, -14.167], [-3.17, 1.836, -14.167], [-1.576, -0.925, -14.167], [-4.764, 0.916, -14.164], [-3.17, -1.845, -14.164], [-1.576, 0.916, -14.164], [-1.577, 2.758, -12.662], [-3.171, -0.004, -12.662], [-4.765, -2.765, -12.662], [-3.183, 0.0, -10.681], [-1.589, 2.762, -10.681], [-4.777, 2.762, -10.681], [-1.589, 4.602, -10.034], [-4.777, -0.921, -10.034], [-3.183, 1.841, -10.034], [-1.591, -0.919, -8.11], [-4.78, -0.919, -8.11], [-3.185, 1.842, -8.11], [-1.591, 2.763, -7.451], [-4.78, -2.76, -7.451], [-3.186, 0.002, -7.451], [-3.187, 0.0, -5.514], [0.001, 0.0, -5.514], [-1.593, 2.762, -5.514], [0.002, 1.842, -4.862], [-1.593, -0.92, -4.862], [-3.187, 1.842, -4.862], [0.0, 1.841, -2.917], [-1.594, -0.92, -2.917], [-3.188, 1.841, -2.917], [-3.188, 0.0, -2.277], [0.0, 0.0, -2.277], [-1.594, 2.761, -2.277], [-3.188, 0.0, -0.32], [0.0, 0.0, -0.32], [-1.594, 2.761, -0.32], [0.0, 1.841, 0.32], [-1.594, -0.92, 0.32], [-3.188, 1.841, 0.32], [0.0, 1.841, 2.277], [-1.594, -0.92, 2.277], [-3.188, 1.841, 2.277], [-3.188, 0.0, 2.917], [0.0, 0.0, 2.917], [-1.594, 2.761, 2.917], [-3.177, -0.008, 4.907], [-0.002, 0.014, 4.906], [-1.608, 2.753, 4.907], [-0.001, 1.863, 5.483], [-1.575, -0.932, 5.482], [-3.21, 1.829, 5.483], [-1.758, 2.667, 8.101], [-3.283, 1.788, 7.496], [-4.787, -0.819, 7.495], [-1.506, 4.548, 7.493], [-3.03, -0.096, 8.096], [-4.788, -2.577, 8.101], [0.002, 3.676, 9.508], [-3.213, 0.011, 10.103], [0.002, 5.485, 10.105], [-1.565, 2.774, 10.103], [-3.096, 1.888, 11.353], [0.001, 1.732, 11.355], [-1.683, -0.874, 11.356], [-1.593, 0.914, 12.943], [-3.187, 3.675, 12.943], [0.002, 3.675, 12.943], [0.002, 5.512, 12.978], [-3.192, -0.003, 12.978], [-1.588, 2.758, 12.979], [-3.185, 1.836, 14.549], [-1.591, -0.926, 14.549], [0.003, 1.835, 14.549], [-3.185, -0.005, 16.157], [0.003, 5.517, 16.157], [-1.591, 2.756, 16.157], [-1.591, 0.914, 16.151], [-3.185, 3.676, 16.151], [0.004, 3.676, 16.15], [-3.183, 1.836, 17.752], [0.005, 1.836, 17.752], [-1.589, 4.597, 17.752], [-3.183, -0.005, 19.349], [0.005, 5.518, 19.349], [-1.589, 2.756, 19.349], [-1.589, 0.915, 19.349], [-3.183, 3.676, 19.348], [0.006, 3.676, 19.349]]}, "structure_relaxed_in_r2scan": {"lattice_angstrom": [[0.0, 5.523, 0.0], [-4.783, -2.761, 0.0], [1.586, -0.923, 36.59]], "species": ["Ti", "Ti", "Ti", "B", "B", "B", "B", "B", "B", "Ti", "Ti", "Ti", "N", "N", "N", "Ga", "Ga", "Ga", "N", "N", "N", "Ga", "Ga", "Ga", "N", "N", "N", "Ga", "Ga", "Ga", "N", "N", "N", "Ga", "Ga", "Ga", "N", "N", "N", "Ga", "Ga", "Ga", "N", "N", "N", "Ga", "Ga", "Ga", "N", "N", "N", "Ga", "Ga", "Ga", "Ga", "N", "N", "N", "Ga", "Ga", "Ti", "N", "N", "N", "Ti", "Ti", "Ti", "B", "B", "B", "B", "B", "B", "Ti", "Ti", "Ti", "B", "B", "B", "B", "B", "B", "Ti", "Ti", "Ti", "B", "B", "B", "B", "B", "B"], "cartesian_positions_angstrom": [[-3.175, -0.004, -15.737], [-4.77, -2.766, -15.738], [-1.581, 2.758, -15.738], [-4.77, -0.924, -14.154], [-3.176, 1.837, -14.154], [-1.583, -0.924, -14.154], [-4.77, 0.917, -14.158], [-3.177, -1.844, -14.157], [-1.582, 0.917, -14.157], [-1.582, 2.759, -12.684], [-3.179, -0.002, -12.686], [-4.772, -2.766, -12.684], [-3.184, -0.001, -10.669], [-1.59, 2.76, -10.669], [-4.778, 2.76, -10.669], [-1.59, 4.601, -10.064], [-4.778, -0.921, -10.063], [-3.184, 1.84, -10.063], [-1.592, -0.92, -8.094], [-4.781, -0.92, -8.094], [-3.186, 1.841, -8.094], [-1.592, 2.761, -7.472], [-4.781, -2.761, -7.472], [-3.186, -0.0, -7.472], [-3.188, 0.0, -5.508], [0.001, 0.0, -5.508], [-1.593, 2.761, -5.508], [0.001, 1.841, -4.878], [-1.593, -0.92, -4.878], [-3.188, 1.841, -4.878], [0.0, 1.841, -2.917], [-1.594, -0.92, -2.917], [-3.188, 1.841, -2.917], [-3.188, 0.0, -2.277], [0.0, 0.0, -2.277], [-1.594, 2.761, -2.277], [-3.188, 0.0, -0.32], [0.0, 0.0, -0.32], [-1.594, 2.761, -0.32], [0.0, 1.841, 0.32], [-1.594, -0.92, 0.32], [-3.188, 1.841, 0.32], [0.0, 1.841, 2.277], [-1.594, -0.92, 2.277], [-3.188, 1.841, 2.277], [-3.188, 0.0, 2.917], [0.0, 0.0, 2.917], [-1.594, 2.761, 2.917], [-3.178, -0.007, 4.887], [-0.001, 0.011, 4.886], [-1.605, 2.754, 4.886], [-0.001, 1.86, 5.518], [-1.576, -0.932, 5.518], [-3.207, 1.829, 5.518], [-1.761, 2.663, 8.149], [-3.278, 1.788, 7.494], [-4.784, -0.82, 7.494], [-1.506, 4.548, 7.495], [-3.023, -0.098, 8.148], [-4.783, -2.572, 8.149], [0.001, 3.678, 9.556], [-3.201, 0.004, 10.121], [0.001, 5.505, 10.122], [-1.581, 2.764, 10.121], [-3.089, 1.898, 11.372], [-0.003, 1.72, 11.372], [-1.69, -0.869, 11.37], [-1.594, 0.916, 12.951], [-3.187, 3.678, 12.951], [0.002, 3.677, 12.922], [0.001, 5.51, 12.976], [-3.195, 0.0, 12.977], [-1.586, 2.76, 12.976], [-3.186, 1.835, 14.536], [-1.598, -0.922, 14.536], [0.003, 1.836, 14.536], [-3.186, -0.005, 16.119], [0.003, 5.516, 16.119], [-1.59, 2.756, 16.119], [-1.592, 0.915, 16.121], [-3.186, 3.676, 16.121], [0.002, 3.677, 16.119], [-3.184, 1.836, 17.697], [0.003, 1.833, 17.697], [-1.591, 4.596, 17.697], [-3.184, -0.006, 19.277], [0.004, 5.516, 19.278], [-1.59, 2.755, 19.278], [-1.591, 0.915, 19.28], [-3.185, 3.676, 19.28], [0.003, 3.676, 19.281]]}}], "notes_on_the_results": {"notes": ["in cell 1 the two interfaces together hold much more N than the semiconductor's formula gives, as the search could add and remove atoms; a real contact with less N to draw on could have another barrier", "at electron barriers under 0.29 eV the Fermi level is inside r²SCAN's own conduction band, whose electrons may hold the barrier up", "the search could add or remove atoms at the chemical potentials given, as if from a reservoir, and the interface energy includes what that gained; had the two crystals been their only source, with pure elements left over, the same cells would give 4.14 J/m², or less if those elements reacted in turn"]}, "run_times": ["structure search with the learned potential PET-MAD, 4 runs (91 to 222 atoms): 444 to 1,288 s each on 16 vCPUs (AMD EPYC).", "r²SCAN relaxation in our DFT code (91 atoms): 70 s on 16 vCPUs (AMD EPYC).", "r²SCAN single point in our DFT code (91 atoms): 263 s on 16 vCPUs (AMD EPYC)."]}